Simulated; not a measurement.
{"step": "cyclo[CH2CHCHCHCHCH]* → C6H6* + H*", "abbreviations": {"C6H6": "benzene, C6H6"}, "face": "Rh(211)", "about": "Part of a network of reactions for the thermal atomic layer deposition of Rh on itself. The slab was cut from the crystal at rev-vdW-DF2's lattice (a = 3.811 Å), and is 8.4 Å thick, with its lowest 50% of atoms held. It has (111) terraces three atoms wide, between (100) steps. In rev-vdW-DF2's tests of this slab with Cl, CO and an adatom, a finer k-mesh than the energies' moved an energy of adsorption by up to 0.02 eV (1.3%), a wider cell (where the site was the same) by 0.006 eV (0.4%), and more held layers by 0.03 eV (1.7%), where the percentages are of those energies' mean size. The clean slab has no moment in rev-vdW-DF2, but r²SCAN+rVV10 has a magnetic state that is 2 meV an atom lower, which isn't used.", "method": "Plane-wave PAW DFT in our DFT code. rev-vdW-DF2 made the structures and vibrations, from starts that learned potentials proposed, and r²SCAN+rVV10, optB88-vdW and RPBE are single points on those structures. optB88-vdW is close kin to rev-vdW-DF2, so their agreement shows little, and RPBE has no dispersion, so it binds large fragments too weakly. A star marks what is adsorbed. Each fragment is alone in its cell on a clean face, where a film that grows is crowded and rough. Energies are electronic, with no zero-point energy unless they say so. The slab is Rh72, with its lowest 36 atoms held, in a cell of 1.07 nm² by 25 Å, with a dipole correction. Its k-mesh is 2×2 shifted for structures and 3×3 for energies, which are extrapolated from a Gaussian smearing of 0.2 eV. Each energy had a search for lower electronic states. rev-vdW-DF2's also tested for a magnet, and the other methods have spin only where it found one. Wavenumbers are with the slab held still, so by the reduced mass the stretch of a bond to one of its atoms is too low, by up to about half where that atom is much the lighter. Reactants and products are each at their lowest found, and apart, from runs that aren't among those timed here. Atoms count as bonded within 1.22 times the sum of their covalent radii plus 0.1 Å, and hollows of different stacking aren't told apart.", "search": "The learned potential PET-MAD began 18 scans and 40 guesses with the bonds half made, and refined the lowest, which it also tried at 24 other places. Another learned potential climbed from 32 copies of the lowest tops. DFT tried 3 of the lowest paths, and a lower one may exist. Moves between sites and conformers are taken to be faster than the step. One calculator jumped between all these structures, which is the likely cause of any warning on its trajectory's energy.", "known_errors": ["Against 15 barriers of small molecules on Ru, Rh, Ir and NiAl, derived from measurements (three are those of functionals that match molecular beams, one of them RPBE), the mean absolute error was 0.41 eV (46% of the mean size) in rev-vdW-DF2, 0.50 (55%) in r²SCAN+rVV10, 0.35 (39%) in optB88-vdW and 0.16 (18%) in RPBE. On average rev-vdW-DF2 put the 7 from the gas 0.56 eV (77%) too low, the 5 splittings on the surface 0.29 eV (31%) too low and the 3 recombinations 0.28 eV (22%) too high. In rev-vdW-DF2, 29 differences between them of over 0.2 eV (0.87 on average) were 58% off, and 86% had the right sign. So rev-vdW-DF2 missed our pass mark (0.2 eV and 25%, with differences under 50% off and 85% right in sign). RPBE met it. Trends between faces are barely tested. No measured case had a halogen, a precursor or a large ligand, or was on Mo or a silicide.", "A random 162 steps were searched again on PET-MAD alone, about three times as hard and from another seed. In rev-vdW-DF2 its top was over 0.1 eV lower (about 14% of a typical barrier) in 24, and that much higher in 11. Only 10 of the lower ones were converged saddles that lead to the products, and those were at most 0.5 eV lower.", "As a test of the program alone, VASP made r²SCAN+rVV10 single points on the same structures for 1099 steps of smaller fragments without spin. Its barriers differed from our DFT code's by a mean 0.004 eV (0.6% of their mean size), and by at most 0.03."], "outcome": "The top is a saddle that was converged on DFT's forces, with a negative curvature along its mode. DFT relaxations from its two sides gave the structures before and after it. Those could stop at 0.05 eV/Å, so either may be a shelf and no true minimum.", "top_above_the_reactants_eV": {"rev-vdW-DF2": 0.38, "r²SCAN+rVV10": 0.34, "optB88-vdW": 0.46, "RPBE": 0.5, "range": "0.16 eV, 38% of their mean size (0.12 eV without RPBE)"}, "reaction_energy_eV": {"rev-vdW-DF2": -0.6, "r²SCAN+rVV10": -0.7, "optB88-vdW": -0.55, "RPBE": -0.49, "range": "0.21 eV, 36% of their mean size (0.15 eV without RPBE)", "signs": "agree"}, "rates": {"about": "By transition-state theory, at kT/h over the highest in free energy of the top and the two sides, with no tunnelling, diffusion or count of equivalent paths. Where two fragments meet, a constant is per site, and is to be multiplied by both coverages. The adsorbate's atoms vibrate harmonically on a rigid slab, with imaginary modes and those under 50 cm⁻¹ raised to that, which understates the entropy of what is loosely bound.", "°C": [200, 300, 400], "forward": {"rev-vdW-DF2_zero_point_change_to_the_top_eV": -0.12, "rev-vdW-DF2_prefactor_over_the_top_at_300_°C_per_s": "6.9e+12", "log10_rate_constant_per_s": {"rev-vdW-DF2": [10.1, 10.6, 11.0], "r²SCAN+rVV10": [10.5, 10.9, 11.3], "optB88-vdW": [9.1, 9.8, 10.3], "RPBE": [8.7, 9.5, 10.1], "range": [1.8, 1.4, 1.2], "range_without_RPBE": [1.4, 1.1, 1.0]}}, "backward": {"rev-vdW-DF2_zero_point_change_to_the_top_eV": 0.0, "rev-vdW-DF2_prefactor_over_the_top_at_300_°C_per_s": "4.6e+12", "log10_rate_constant_per_s": {"rev-vdW-DF2": [2.3, 4.1, 5.4], "r²SCAN+rVV10": [1.6, 3.6, 4.9], "optB88-vdW": [1.9, 3.8, 5.1], "RPBE": [2.1, 4.0, 5.3], "range": [0.7, 0.5, 0.5], "range_without_RPBE": [0.7, 0.5, 0.5]}}}, "in_rev-vdW-DF2": {"apart": {"cyclo[CH2CHCHCHCHCH]*": "C to 1 Rh (×5)", "C6H6*": "C to 1 Rh (×6)", "H*": "H to 2 Rh"}, "along_the_path": {"before": {"eV_against_the_top_on_the_structures_mesh": -0.04, "parting_C7–H9_Å": 1.21, "bonded": "C to 1 Rh (×6); H to 1 Rh"}, "top": {"eV_against_the_top_on_the_structures_mesh": 0.0, "parting_C7–H9_Å": 1.44, "bonded": "C to 1 Rh (×6); H to 1 Rh"}, "after": {"eV_against_the_top_on_the_structures_mesh": -0.85, "parting_C7–H9_Å": 2.75, "bonded": "C to 1 Rh (×6); H to 2 Rh"}}, "at_the_top": {"bonds_to_the_slab_Å": {"C1–Rh(s)": [2.23], "C3–Rh(s)": [2.24], "C5–Rh(s)": [2.15], "C7–Rh(s)": [2.25], "H9–Rh(s)": [1.66], "C10–Rh(s)": [2.16], "C12–Rh(s)": [2.16]}, "own_bonds_Å": {"C1–C3": 1.43, "C3–C5": 1.46, "C5–C7": 1.46, "C7–C10": 1.48, "C1–C12": 1.46, "C10–C12": 1.43}, "bader_charge_e": -0.08, "bader_charges_e": {"C1": -0.07, "C3": -0.07, "C5": -0.08, "C7": -0.04, "C10": -0.07, "C12": -0.08}, "work_function_eV": {"clean": 5.15, "with_it": 4.19}, "d_band_centre_of_the_bonded_atoms_when_clean_eV": -1.69, "largest_move_of_a_slab_atom_Å": 0.21, "wavenumbers_cm-1": "683i 103 105 136 304 343 352 443 488 543 551 599 680 771 795 833 849 865 871 925 933 963 1081 1111 1117 1136 1290 1309 1358 1370 1408 1433 1793 2990 3046 3049 3060 3067 3071", "structure_Å": "C1 0.00 0.00 1.59; H2 -0.22 -1.07 1.69; C3 -1.07 0.94 1.61; H4 -2.10 0.58 1.71; C5 -0.82 2.33 1.93; H6 -1.66 2.91 2.33; C7 0.53 2.81 2.20; H8 0.62 3.58 2.98; H9 0.82 3.87 1.25; C10 1.64 1.83 2.14; H11 2.57 2.11 2.64; C12 1.35 0.45 1.91; H13 2.07 -0.30 2.24; Rh(s) -0.49 0.53 -0.52; Rh(s) -0.14 3.19 0.08; Rh(s) 2.01 1.37 0.07"}}, "run_times": ["a search for a fragment's poses with the learned potential PET-MAD (85 atoms): 847 s on 16 vCPUs (Intel Xeon).", "a search for a step's saddles with the learned potential PET-MAD (85 atoms): 1,231 s on 16 vCPUs (AMD EPYC).", "rev-vdW-DF2 search for a saddle and its ends in our DFT code, with the learned potential PET-MAD choosing the steps (85 atoms): 791 s on 16 vCPUs (AMD EPYC).", "rev-vdW-DF2 relaxation of a slab in our DFT code (72 atoms): 34 s on 16 vCPUs (AMD EPYC).", "rev-vdW-DF2 single point on a slab in our DFT code, with a search for lower electronic states, 3 runs (72 to 85 atoms): 25 to 363 s each on 16 vCPUs (AMD EPYC).", "r²SCAN+rVV10 single point on a slab in our DFT code, with a search for lower electronic states, 2 runs (72 to 85 atoms): 122 to 286 s each on 16 vCPUs (AMD EPYC).", "optB88-vdW single point on a slab in our DFT code, with a search for lower electronic states, 2 runs (72 to 85 atoms): 38 to 156 s each on 16 vCPUs (AMD EPYC, Intel Xeon).", "RPBE single point on a slab in our DFT code, with a search for lower electronic states, 2 runs (72 to 85 atoms): 29 to 48 s each on 16 vCPUs (AMD EPYC).", "searches for saddles and their ends with a learned potential, and not DFT (85 atoms): 29 s on one shared H100.", "rev-vdW-DF2 force constants of an adsorbate by finite differences in our DFT code, 3 runs (85 atoms): 1,263 to 1,671 s each on 16 vCPUs (Intel Xeon)."]}